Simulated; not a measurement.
{"formula": "Cu2ZnSiTeS3", "space_group": "Cm", "property": "point defect", "of": {"defect": "Cu vacancy"}, "method": {"name": "HSE06 supercell at one k-point, with the atoms held where r²SCAN left them after a search in PBEsol, and corrected for its size", "program": "VASP 6.6.1, with our DFT code for the band gap and the permittivities, and pydefect 0.10.1 for the correction"}, "notes": ["Charges from +1 to −1 were calculated, in a supercell of 48 atoms whose images lie 10.1 Å apart. There, at one mean-value k-point, away from Γ, VASP relaxed six defect structures with PBEsol, and then, with r²SCAN, the best at each charge that the defect held. A relaxation stops, often at its first step in the second functional, once it is predicted to gain under 4 meV more in the first or 8 meV in the second, and that gain is counted. One that runs out of steps may have up to 50 meV left. The size correction (after Kumagai and Oba) uses a static permittivity of 9.5 to 10.7 by axis.", "A shallow level's depth isn't the hybrid's own, since the model takes its mass and permittivity from the study in r²SCAN.", "The remaining notes are on the crystal's structure and ground state.", "r²SCAN puts Cu's and Ag's filled d levels too high, so such a compound's gap is typically 0.6 to 1.1 eV too narrow, and can close."], "caution": "Some of these results are doubtful; see the notes after them.", "values": {"host_band_gap_eV": 1.85, "stable_charges": [0, -1], "transition_levels": [{"charges": "0/-1", "above_valence_band_eV": 0.11, "below_conduction_band_eV": 1.74, "kind": "shallow acceptor"}]}, "structure": {"cell": {"a": 7.723, "b": 7.565, "c": 6.612, "beta": 124.77}, "sites": [["Cu", "4b", 0, 0.2187, 0], ["Zn", "2a", 0.4912, 0, 0.46], ["Si", "2a", 0.9632, 0, 0.4617], ["Te", "2a", 0.3554, 0, 0.7403], ["S", "2a", 0.8618, 0, 0.7052], ["S", "4b", 0.3581, 0.2681, 0.2246]], "relaxed_in": "r²SCAN", "starting_structure": "a calculated one from the Open Quantum Materials Database"}, "ground_state": {"method": "r²SCAN", "program": "our DFT code", "energy_above_hull_meV_per_atom": 50, "magnetic_order": "none"}, "notes_on_the_results": {"notes": ["VASP then ran HSE06 on two of the defect's structures and on the perfect cell, with the atoms held. Those are the states that were stable in r²SCAN or might become so, and the hybrid hasn't tested any other charge. The valence-band top is the perfect cell's highest level, moved by r²SCAN's step from its k-point to the true top, and the gap of 1.8 eV is HSE06's by our DFT code. These values leave out spin–orbit coupling, which hardly changes the ground state's gap.", "As the Fermi level rises through the gap, the defect's charge goes from 0 to −1. (0/−1) is shallow: no deeper state of its hole was found, and a hydrogen-like model with a calculated band mass of 0.81 free-electron masses binds it by roughly 0.11 eV. No positive state was found to be stable in the gap.", "Counting from the valence-band top, the study from r²SCAN's energies, in the same gap, has (0/−1) shallow, about 0.11 eV from the valence-band top by a hydrogen-like model.", "At a charge of −1, its 3 nearest S (at first 2.30 Å away) move by under 0.05 Å on average, and its nearest Te (at first 2.56 Å away) moves about 0.25 Å inwards.", "In HSE06 some of the charge is in a band at a charge of 0, so that state is left out.", "These further numbers aren't settled. A state at a charge of 0 isn't counted, since some of the charge is in a band. If it is counted, then by HSE06's own states, at 0 and −1, (0/−1) lies 0.25 eV above the valence-band top. The energy of so spread a hole depends on the cell. At its one k-point, the perfect crystal's highest filled level lies 0.04 eV below the valence-band top, and the hole gains up to 0.14 eV by exchange with itself."], "on_the_method": {"known_error": "This sort of defect wasn't checked systematically, but donors' levels deeper than 0.1 eV were 0.3 eV from measured ones on average, and anion vacancies' 0.5 eV."}}, "run_times": {"this_property": ["Our DFT code, r²SCAN single point (8 atoms, 60 k-points): 8 s on 4 vCPUs (AMD EPYC).", "Our DFT code, HSE06 single point with band energies (8 atoms, 100 k-points, bands at 3 k-points): 75 s on 16 vCPUs (AMD EPYC).", "Our DFT code, r²SCAN single point with band energies (8 atoms, 128 k-points, bands at 4 k-points): 14 s on 4 vCPUs (AMD EPYC).", "Our DFT code, r²SCAN DFPT Γ-point phonons, permittivity and Born charges with their ground state (8 atoms, 128 k-points, further k-points of its own for the field's response): 55 s on 16 vCPUs (AMD EPYC).", "pydefect, finite-size charge corrections, 6 runs: 2 to 3 s each on 4 vCPUs, summing to 13 s.", "Its runs, timed or not, include those on the perfect crystal, and the semilocal search for the defect's structures."]}}